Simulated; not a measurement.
{"formula": "YAuSi3", "space_group": "P2/m", "property": "orbital make-up of the electronic states", "method": {"name": "r²SCAN, with Löwdin's projections of the states", "program": "our DFT code", "known_error": "In our tests on 61 crystals, our DFT code and VASP agreed within 0.05 eV on a centre and 1 point on a share nine times in ten, but another choice of orbitals often changes a share by 10 to 60% of itself, and typically moves a centre by 0.1 eV, or by 0.3 for an early metal's d and 0.7 for a metal's p."}, "notes": ["Our DFT code projects the states on free atoms' orbitals, made orthogonal by Löwdin's method, and our own script averages over energy, so counts and shares are approximate.", "A shell's centre is the mean energy of the middle 80% of its filled states, over all its element's atoms, and its marks are the means around their 10% and 90% points. Its count includes its share of the bonds, so a formally empty shell has one too.", "Energies are from the Fermi level, and states are counted down to −12 eV, or −17 for Y 4d and Si 3p. A shell may have gaps between its marks, so its centre is a mean and needn't be a level. Weight in a distant band can pull a mark far out, and the centre too.", "Densities of states are of both spins, and are converged to about 5%, except beside narrow peaks and in dips. Those at the Fermi level are averaged over about 0.1 eV, so beside a steep edge they take in its tail.", "The rest of the states lies in shells that aren't named, such as most elements' outer s, or in no orbital, as between the atoms. Most metals' empty p shells aren't projected on, so their neighbours' counts and shares take in part of that weight.", "The d shell of Y is wide enough to take in part of the neighbours' states, so its weight in the filled states and at the Fermi level can be too high.", "These states are calculated without spin–orbit coupling, which would split Au 5d."], "values": {"filled_shells": {"Y 4d": {"electrons_per_atom": 2.2, "centre_eV": -3.03, "lower_mark_eV": -8.4, "upper_mark_eV": -0.6}, "Au 5d": {"electrons_per_atom": 9.5, "centre_eV": -6.25, "lower_mark_eV": -7.7, "upper_mark_eV": -4.3}, "Si 3p": {"electrons_per_atom": 2.9, "centre_eV": -4.18, "lower_mark_eV": -8.7, "upper_mark_eV": -1.2}}, "states_at_the_fermi_level_per_eV_per_atom": 0.25, "mean_states_per_eV_per_atom_in_ranges_from_the_fermi_level": {"−1.5 to 0 eV": 0.29, "−0.3 to 0 eV": 0.25, "0 to 0.3 eV": 0.19, "0 to 1.5 eV": 0.32}, "shares_at_the_fermi_level_percent": {"Si 3p": 44, "Y 4d": 34, "Au 5d": 5, "the rest": 18}, "states_at_the_fermi_level_per_eV_per_atom_of_its_element": {"Y 4d": 0.43, "Au 5d": 0.06, "Si 3p": 0.18}}, "structure": {"cell": {"a": 4.328, "b": 3.948, "c": 11.053, "beta": 98.7}, "sites": [["Y", "2m", 0.1964, 0, 0.347], ["Au", "2n", 0.3147, 0.5, 0.7708], ["Si", "2m", 0.432, 0, 0.0986], ["Si", "2n", 0.1019, 0.5, 0.1062], ["Si", "2n", 0.2716, 0.5, 0.5494]], "relaxed_in": "r²SCAN", "starting_structure": "a calculated one from the Alexandria database"}, "ground_state": {"method": "r²SCAN", "program": "our DFT code", "energy_above_hull_meV_per_atom": 97, "magnetic_order": "none"}, "notes_on_the_results": {"notes": ["Within 1.5 eV of the Fermi level the density of states, per eV and atom and averaged over about 0.1 eV, is highest (0.59) at the upper end of that range. Within 1.5 eV of the Fermi level it is lowest (0.16) at −0.35 eV."]}, "run_times": {"this_property": ["Our DFT code, r²SCAN single point with density of states (10 atoms, 288 k-points, 1,530-point k-mesh for the density of states): 30 s on 16 vCPUs (AMD EPYC)."]}}